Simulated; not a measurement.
{"formula": "TaRuSe4", "space_group": "Pmn2_1", "property": "one free layer's structure and bands, and the energy to peel it off the crystal", "method": {"name": "r²SCAN+rVV10", "program": "dft", "known_error": "Layers with moments or a Hubbard U are all but untested against measurement, and in our tests of r²SCAN+rVV10 on others its exfoliation energies lay within the wide scatter of measurements for three crystals and 35% under the one measurement for a fourth, and of gapless layers only graphene has been compared, whose work function it put 0.3 eV too low."}, "notes": ["The layer's values leave out spin–orbit coupling.", "r²SCAN can give a metal moments that the real one lacks, so the layer's may be false, and so may the bands that it has with them.", "The shortest contact between the crystal's layers is Se–Se.", "The layer was relaxed with about 14 Å of vacuum between its images, keeping its symmetry, and wasn't tested for distortions or unstable vibrations. Its cell is converged to about 0.3% by its stress, with any steps made between relaxations in fixed cells.", "The space group and the ground state are the bulk crystal's, as are the sizes of the errors in the later notes, though their warnings about the method hold for the layer too.", "The remaining notes are on the crystal's structure and ground state.", "The magnetic orders were compared without spin–orbit coupling, which is strong on Ru, and can change which is lowest.", "r²SCAN+rVV10 can give a metal moments that are too large, or that the real one lacks, and can choose the wrong order."], "caution": "Some of these results are doubtful; see the notes after them.", "structure": {"free_layer": {"layer_group_in_its_standard_setting": "p2_1/m11", "cell": {"a": 3.45, "b": 11.788, "gamma": 90.0}, "columns": ["element", "x", "y", "height_Å", "moment_within_its_sphere_μB"], "atoms": [["Ru", 0.75, 0.3559, -0.062, -0.57], ["Ru", 0.25, 0.6441, 0.062, 0.57], ["Ta", 0.75, 0.844, -0.026, -0.02], ["Ta", 0.25, 0.156, 0.026, 0.02], ["Se", 0.25, 0.7894, -1.783, -0.01], ["Se", 0.25, 0.3013, -1.769, -0.04], ["Se", 0.75, 0.0446, -1.425, -0.01], ["Se", 0.75, 0.5413, -1.337, 0.06], ["Se", 0.25, 0.4587, 1.337, -0.06], ["Se", 0.25, 0.9554, 1.425, 0.01], ["Se", 0.75, 0.6987, 1.769, 0.04], ["Se", 0.75, 0.2106, 1.783, 0.01]], "relaxed_in": "r²SCAN+rVV10"}, "bulk_crystal": {"cell": {"a": 3.462, "b": 11.839, "c": 12.611}, "sites": [["Ru", "2a", 0, 0.0384, 0], ["Ru", "2a", 0, 0.2494, 0.4892], ["Ta", "2a", 0, 0.5517, 0.9972], ["Ta", "2a", 0, 0.7623, 0.4937], ["Se", "2a", 0, 0.0637, 0.3899], ["Se", "2a", 0, 0.184, 0.8546], ["Se", "2a", 0, 0.3504, 0.1074], ["Se", "2a", 0, 0.3939, 0.6361], ["Se", "2a", 0, 0.5609, 0.3848], ["Se", "2a", 0, 0.6951, 0.8541], ["Se", "2a", 0, 0.8529, 0.0991], ["Se", "2a", 0, 0.9072, 0.6354]], "relaxed_in": "r²SCAN+rVV10", "starting_structure": "a guess, made by putting other elements into another crystal's structure, and relaxing or resizing it with learned potentials"}}, "values": {"exfoliation_energy_meV_per_Å2": 22.2, "exfoliation_energy_meV_per_atom": 76, "layer_band_gap_eV": 0.0, "layer_band_overlap_eV": 0.1, "layer_work_function_eV": 5.36, "layer_magnetic_order": "antiferromagnetic", "layer_thickness_between_outermost_nuclei_Å": 3.57, "layer_strain_when_freed_percent": -0.4, "layer_spacing_in_the_crystal_Å": 6.31, "shortest_contact_between_layers_Å": 3.6}, "ground_state": {"method": "r²SCAN+rVV10", "program": "dft", "energy_above_hull_meV_per_atom": 27, "magnetic_order": "ferrimagnetic", "kind_of_order_is_decided_in_this_method": false}, "notes_on_the_results": {"notes": ["The layer's bands overlap only slightly, and the method makes gaps too narrow, so the real layer may have one.", "The free layer keeps the order of spins that it has within the crystal, though the crystal as a whole is ferrimagnetic, and no other was tried.", "The remaining notes are on the crystal's structure and ground state.", "The magnetic order is undecided, since the lowest states are too close to rank with confidence. Its opposed Ru moments are equal, as in an antiferromagnet, and it counts as ferrimagnetic only because no symmetry relates their sites.", "Spin–orbit coupling takes the ground state's density of states at the Fermi level from 0.23 to 0.15 per eV per atom."]}, "run_times": {"this_property": ["r²SCAN+rVV10 single point, 10 runs (spin-polarised): from 24 s (12 atoms, 80 k-points, cell with vacuum) to 7.6 min (24 atoms, 480 k-points) on 16 vCPUs (AMD EPYC), summing to 47 min.", "r²SCAN+rVV10 relaxation in a fixed cell, 4 runs (12 atoms, 80 k-points, spin-polarised, cell with vacuum): from 46 s (4 steps) to 55 s (5 steps) on 16 vCPUs (AMD EPYC), summing to 3.4 min.", "r²SCAN+rVV10 single point with band energies, 3 runs (12 atoms, 80 k-points, spin-polarised, cell with vacuum): from 40 s (bands at 18 k-points) to 89 s (bands at 109 k-points) on 16 vCPUs (AMD EPYC), summing to 3.4 min.", "Together these used 14 vCPU-hours."]}}